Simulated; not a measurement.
{"formula": "ScInSe3", "space_group": "Cmc2_1", "property": "orbital make-up of the electronic states", "method": {"name": "r²SCAN+rVV10, with Löwdin's projections of the states", "program": "our DFT code", "known_error": "In our tests on 61 crystals, our DFT code and VASP agreed within 0.05 eV on a centre and 1 point on a share nine times in ten, but another choice of orbitals often changes a share by 10 to 60% of itself, and typically moves a centre by 0.1 eV, or by 0.3 for an early metal's d and 0.7 for a metal's p."}, "notes": ["Our DFT code projects the states on free atoms' orbitals, made orthogonal by Löwdin's method, and our own script averages over energy, so counts and shares are approximate.", "A shell's centre is the mean energy of the middle 80% of its filled states, over all its element's atoms, and its marks are the means around their 10% and 90% points. Its count includes its share of the bonds, so a formally empty shell has one too.", "Energies are from the valence-band top, and states are counted down to −17 eV. A shell may have gaps between its marks, so its centre is a mean and needn't be a level. Weight in a distant band can pull a mark far out, and the centre too.", "The shares of the highest filled and the lowest empty state are means over any states that are degenerate with them. Those within 0.3 eV can differ, since a flatter band nearby can outweigh that state.", "The rest of the states lies in shells that aren't named, such as most elements' outer s, or in no orbital, as between the atoms. Most metals' empty p shells aren't projected on, so their neighbours' counts and shares take in part of that weight.", "The d shell of Sc is wide enough to take in part of the neighbours' states, so its weight in the filled states can be too high.", "These states are calculated without spin–orbit coupling, which would split In 5p and Se 4p."], "caution": "The crystal's structure or ground state is in some doubt; see the notes after the results.", "values": {"filled_shells": {"Sc 3d": {"electrons_per_atom": 1.6, "centre_eV": null, "lower_mark_eV": null, "upper_mark_eV": -0.9}, "In 5s": {"electrons_per_atom": 1.0, "centre_eV": -5.9, "lower_mark_eV": -12.2, "upper_mark_eV": -3.5}, "In 5p": {"electrons_per_atom": 1.6, "centre_eV": null, "lower_mark_eV": null, "upper_mark_eV": -1.6}, "Se 4p": {"electrons_per_atom": 4.6, "centre_eV": -2.14, "lower_mark_eV": -4.4, "upper_mark_eV": -0.7}}, "shares_within_0.3_eV_of_the_valence_band_top_percent": {"Se 4p": 92, "Sc 3d": 4, "In 5p": 1, "the rest": 2}, "shares_within_0.3_eV_of_the_conduction_band_bottom_percent": {"Sc 3d": 40, "In 5s": 31, "Se 4p": 19, "In 5p": 4, "the rest": 5}, "shares_of_the_highest_filled_state_percent": {"Se 4p": 95, "Sc 3d": 4, "the rest": 2}, "shares_of_the_lowest_empty_state_percent": {"Sc 3d": 39, "In 5s": 34, "Se 4p": 19, "In 5p": 3, "the rest": 5}}, "structure": {"cell": {"a": 3.884, "b": 19.191, "c": 6.852}, "sites": [["Sc", "4a", 0, 0.1662, 0], ["In", "4a", 0, 0.3608, 0.0144], ["Se", "4a", 0, 0.0838, 0.3145], ["Se", "4a", 0, 0.2454, 0.6566], ["Se", "4a", 0, 0.4135, 0.3617]], "relaxed_in": "r²SCAN+rVV10", "starting_structure": "a calculated one from the Alexandria database"}, "ground_state": {"method": "r²SCAN+rVV10", "program": "our DFT code", "energy_above_hull_meV_per_atom": 62, "magnetic_order": "none"}, "notes_on_the_results": {"notes": ["Part of Sc 3d lies far down, among the s bands, which pull its lower mark down to −8.4 eV, and can pull its centre too, which comes out at −2.35 eV, so neither is given as a value.", "Part of In 5p lies far down, among the s bands, which pull its lower mark down to −12.7 eV, and can pull its centre too, which comes out at −5.64 eV, so neither is given as a value.", "The remaining notes are on the crystal's structure and ground state.", "At its size, the gap in r²SCAN+rVV10 is typically 20 to 40% too narrow, by our tests, and can be under half the real one."]}, "run_times": {"this_property": ["Our DFT code, r²SCAN+rVV10 single point with density of states (10 atoms, 320 k-points, 1,800-point k-mesh for the density of states): 80 s on 16 vCPUs (Intel Xeon)."]}}